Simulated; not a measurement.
{"material": "amorphous Nb₂O₅", "defect": "Bi in place of Nb", "method": "These results are calculated by density functional theory, in the hybrid HSE06 unless a key names another functional. The film is modelled by 6 periodic cells, with no surface, which were chosen from 8 for a low energy and a wide gap. First the learned potential PET-MAD-S 1.6 quenched them from the melt at about 60 K/ps, with springs to keep hot anions from pairing. r²SCAN then aged each by keeping whichever of over 100 local disturbances lowered it, and r²SCAN+rVV10 relaxed it to zero stress. Plain r²SCAN then relaxed its atoms once more. Each site is a random Nb atom of a cell. The film only relaxes about the defect, and isn't melted or annealed with it, so an impurity that was there during growth may be bonded otherwise. Our plane-wave PAW DFT code relaxed each charge at fixed volume and spin, first in r²SCAN (500 eV) from distorted starts and from the neighbouring charges' structures, and then in HSE06 (450 eV) from the best of those, at Γ. Spin–orbit coupling and zero-point motion are left out. Charged cells have Kumagai and Oba's correction, and vertical levels that of Gake et al., both in our own code, with the film's dielectric constants from perturbation theory in r²SCAN, at Γ in one to three of its cells.", "known_error": "In our tests, mostly on vacancies, H and main-group guests in oxides and nitrides, a site's thermodynamic level in HSE06 moved by 0.05 eV in VASP at the same structures (root mean square), by 0.2 in a cell four times as large, and by 0.2 with 60% more starts, which moved a mean of six sites by 0.1. Most hardly moved, and a few by 1 eV or more. Those starts moved HSE06's vertical levels by 0.4 eV, and formation energies in both HSE06 and r²SCAN by 0.2, apart from two sites in Si₃N₄. Where we compared them, HSE06's gaps of such cells lay from about 1.5 eV under measured ones (SiO₂ and AlN) to about 1 over (Nb₂O₅), so whether a level near an edge is in a real film's gap isn't settled.", "check_against_measurements": "In HSE06, eleven vertical levels in amorphous oxides were 0.9 eV from measured absorption, photoemission and detrapping energies (root mean square), which misses our bar of 0.6, though an absorption also has the attraction that these leave out. The error in a change was 1.2 eV, against 2.1 for predicting none. HSE06's thermodynamic levels in two silicate glasses failed against redox potentials in melts: under 80% of pairs were in order, and changes were worse than predicting none. A melt compensates each charge and these cells don't, and the errors follow the defect's charge, by about 1 eV for each unit.", "warnings": ["Some of these results are doubtful; see the notes after them."], "definitions": "A level is the Fermi level at which two relaxed charges are equal in energy, whatever barrier lies between them. A vertical level keeps the atoms of its first charge, and has no attraction between electron and hole. Each method's edges are its own highest filled and lowest empty levels of the same cell with nothing added. They can be tail states, and they and the film's own traps can lie on the miscoordinated atoms that a fast quench leaves. U is the level at which a charge gains an electron less that at which it loses one. It is given only at sites where every carrier is on or beside the defect, and the spin on the Bi changes in both steps with no bond between anions made or broken, so its mean needn't be the difference of the mean levels. A carrier counts as spread if under about half of it lies in a sphere of 15 atoms' volume. So small a cell can't hold a shallow, hydrogen-like state. A state with no unpaired electron is spin-restricted. Each method has its own state of each charge, which is the lowest that it found, except that one with a spread carrier has to be 0.7 eV lower to count, and one with a carrier trapped elsewhere 0.5 eV. Charges that weren't tried can be lower, as the film itself can trap further carriers. A bond is any contact within 0.45 Å of the covalent radii's sum that no third atom bridges at over 80°. Formation energies have the Fermi level at the method's own valence edge, and exchange atoms with rhombohedral Bi and bcc Nb. They leave out what the glass itself gained, where undoing the defect shows a gain. If the Bi held all the change, its formal valence would be the charge plus 5. An atom's spin or share is that in its Voronoi cell.", "charges_tried": ["+1", "0", "−1", "−2", "−3"], "site": "6 of 6", "place_angstrom": [6.18, 6.66, 3.49], "bonds_of_the_Nb_that_was_there_in_r2scan": "O at 1.82, O at 1.83, O at 1.87, O at 1.99, O at 2.19 Å", "the_host_cells_atoms_by_number_of_bonds_in_r2scan": {"Nb": {"5": 9, "6": 20, "7": 1}, "O": {"2": 53, "3": 22}}, "structure_before_relaxing_made_from_the_r2scan_host": {"lattice_angstrom": [[11.808, 0.078, 0.172], [0.081, 12.061, 0.189], [0.17, 0.193, 11.564]], "positions_angstrom": {"Nb1": [1.4, 2.1, 8.36], "Nb2": [10.5, 6.53, 1.92], "Nb3": [9.65, 1.28, 10.69], "Nb4": [4.35, 5.59, 1.29], "Nb5": [10.53, -0.18, 7.41], "Nb6": [2.66, 8.62, 11.53], "Nb7": [7.25, 11.59, 5.54], "Nb8": [3.78, 3.42, 11.04], "Nb9": [8.13, 6.07, 8.19], "Nb10": [0.38, 10.86, 0.09], "Nb11": [7.42, 11.78, 2.17], "Nb12": [10.66, 3.67, 7.76], "Nb13": [3.9, 12.07, 6.89], "Nb14": [3.47, 6.8, 9.14], "Nb15": [1.7, 10.19, 8.16], "Nb16": [0.68, 6.82, 7.58], "Nb17": [5.21, 10.24, 10.02], "Nb18": [7.76, 9.81, 8.14], "Nb19": [9.31, 5.23, 4.68], "Nb20": [3.85, 11.84, 0.8], "Nb21": [2.68, 10.87, 4.25], "Nb22": [5.4, 8.5, 6.5], "Nb23": [10.26, 8.27, 10.38], "Nb24": [0.39, 8.08, 4.06], "Nb25": [10.78, 11.49, 3.69], "Nb26": [6.91, 3.83, 10.69], "Nb27": [8.99, 3.09, 1.9], "Nb28": [7.23, 8.33, 1.03], "Nb29": [9.76, 2.01, 5.07], "O30": [9.65, 0.31, 9.01], "O31": [8.76, 11.16, 7.08], "O32": [6.53, 8.37, 2.99], "O33": [4.56, 5.55, 3.13], "O34": [7.86, 4.0, 0.78], "O35": [9.3, 9.25, 8.92], "O36": [8.95, 4.15, 8.1], "O37": [3.13, 1.52, 7.48], "O38": [3.54, 11.09, 2.6], "O39": [8.52, 8.05, 11.17], "O40": [2.12, 8.45, 7.82], "O41": [8.92, 11.32, 3.78], "O42": [4.06, 8.52, 9.94], "O43": [11.63, 10.32, 7.73], "O44": [5.38, 2.93, 10.02], "O45": [1.07, 11.57, 3.88], "O46": [8.59, 12.14, 0.4], "O47": [10.52, 1.47, 3.41], "O48": [10.65, 0.1, 5.48], "O49": [1.2, 9.24, 1.0], "O50": [8.76, 3.35, 3.97], "O51": [7.39, 7.77, 7.79], "O52": [10.42, 3.85, 5.63], "O53": [1.55, 10.18, 10.07], "O54": [5.68, 9.51, 8.2], "O55": [1.85, -0.2, 0.31], "O56": [0.6, 7.28, 5.76], "O57": [7.88, 1.55, 2.22], "O58": [11.63, 7.89, 9.05], "O59": [11.06, 9.59, 4.28], "O60": [0.93, 3.16, 7.03], "O61": [9.0, 7.5, 2.02], "O62": [0.61, 0.41, 8.04], "O63": [2.15, 5.81, 8.1], "O64": [5.83, 7.07, 5.28], "O65": [11.31, 5.48, 7.65], "O66": [4.27, 9.58, 5.63], "O67": [11.33, 2.8, 9.3], "O68": [7.06, 9.7, 6.09], "O69": [6.43, 11.58, 3.91], "O70": [2.22, 11.02, 6.42], "O71": [6.16, 9.24, 11.4], "O72": [7.09, 10.8, 9.58], "O73": [10.04, 2.34, 0.6], "O74": [3.72, 12.33, 5.03], "O75": [10.76, 6.7, 0.09], "O76": [7.69, 5.64, 3.65], "O77": [3.58, 10.91, 8.48], "O78": [8.21, 2.59, 10.23], "O79": [10.92, 9.77, 11.18], "O80": [10.13, 4.73, 2.36], "O81": [9.44, 6.61, 9.2], "O82": [2.89, 4.44, 0.81], "O83": [3.63, 1.73, 0.57], "O84": [8.56, 5.84, 6.23], "O85": [6.29, 6.77, 12.87], "O86": [10.43, 6.61, 4.22], "O87": [5.85, 12.08, 6.72], "O88": [8.09, 1.23, 5.4], "O89": [7.86, 10.03, 1.57], "O90": [5.8, 11.97, 1.4], "O91": [12.19, 7.25, 2.57], "O92": [4.55, 7.18, 7.61], "O93": [3.89, 10.16, 11.7], "O94": [3.44, 7.24, 1.1], "O95": [5.35, 4.08, 0.52], "O96": [11.53, 12.59, 11.05], "O97": [1.99, 9.0, 4.07], "O98": [11.13, 11.21, 1.91], "O99": [4.16, 5.46, 10.14], "O100": [2.41, 2.93, 9.84], "O101": [6.97, 5.29, 9.54], "O102": [1.99, 7.28, 10.41], "O103": [4.86, 12.02, 10.57], "O104": [10.28, 1.85, 7.01], "Bi105": [6.18, 6.66, 3.49]}}, "gap_in_hse06_ev": 4.32, "gap_in_r2scan_ev": 3.23, "levels": [{"charges": "+1/0", "above_valence_edge_in_hse06_ev": 1.86, "below_conduction_edge_in_hse06_ev": 2.45, "above_valence_edge_in_r2scan_ev": 0.9, "notes_on_hse06": ["Here a carrier lies mainly on the film's atoms beyond the defect's first neighbours at charge +1 and 0, in a trap that the film has anyway or that the defect made."]}, {"charges": "0/−1", "above_valence_edge_in_hse06_ev": 3.23, "below_conduction_edge_in_hse06_ev": 1.08, "above_valence_edge_in_r2scan_ev": 2.33, "notes_on_hse06": ["Here a carrier lies mainly on the film's atoms beyond the defect's first neighbours at charge 0, in a trap that the film has anyway or that the defect made."]}, {"charges": "−1/−2", "above_valence_edge_in_hse06_ev": 1.01, "below_conduction_edge_in_hse06_ev": 3.31, "above_valence_edge_in_r2scan_ev": 0.28}, {"charges": "−2/−3", "above_valence_edge_in_hse06_ev": 3.9, "below_conduction_edge_in_hse06_ev": 0.42, "above_valence_edge_in_r2scan_ev": 3.14, "notes_on_hse06": ["Here a carrier lies mainly on the film's atoms beyond the defect's first neighbours at charge −3, in a trap that the film has anyway or that the defect made."]}, {"charges": "0/−2", "above_valence_edge_in_hse06_ev": 2.12, "below_conduction_edge_in_hse06_ev": 2.2, "above_valence_edge_in_r2scan_ev": 1.3, "notes_on_hse06": ["Here a carrier lies mainly on the film's atoms beyond the defect's first neighbours at charge 0, in a trap that the film has anyway or that the defect made."]}], "vertical_levels": [{"from_charge": "−1", "to_charge": "0", "above_valence_edge_in_hse06_ev": -0.13, "below_conduction_edge_in_hse06_ev": 4.45, "notes_on_hse06": ["Here it lies within the valence band."]}, {"from_charge": "−1", "to_charge": "−2", "above_valence_edge_in_hse06_ev": 2.33, "below_conduction_edge_in_hse06_ev": 1.99}], "states_in_hse06": [{"charge": "+1", "unpaired_electrons": 1, "carriers": "some trapped elsewhere in the film", "lowest_of_the_charges_tried_at_fermi_levels": "below 1.86 eV", "formation_energy_in_r2scan_ev": 6.21, "correction_included_in_hse06_ev": 0.23, "bonds_of_the_added_Bi": "O at 2.04, O at 2.05, O at 2.12 Å", "new_bonds_between_anions": ["O32–O89 at 1.31 Å"], "atoms_with_most_spin": [{"atom": "O32", "spin": 0.58, "from_the_added_atom_angstrom": 4.3, "bonds": "O at 1.31, Nb at 2.21 Å"}, {"atom": "O89", "spin": 0.41, "from_the_added_atom_angstrom": 5.6, "bonds": "O at 1.31, Nb at 2.12, Nb at 2.33 Å"}], "trapped_pairs": [{"what": "two holes, in a new bond", "mainly_on": [{"atom": "O32", "from_the_added_atom_angstrom": 4.3, "bonds": "O at 1.31, Nb at 2.21 Å"}, {"atom": "O89", "from_the_added_atom_angstrom": 5.6, "bonds": "O at 1.31, Nb at 2.12, Nb at 2.33 Å"}]}], "other_minima": [{"uncorrected_energy_over_this_in_hse06_ev": 0.85, "unpaired_electrons": 1}, {"uncorrected_energy_over_this_in_hse06_ev": 1.46, "unpaired_electrons": 1}], "unpaired_electrons_tried_in_either_method": [1], "starts": {"HSE06": 4, "r²SCAN": 12}, "largest_force_ev_per_angstrom": 0.023, "relaxed_positions_of_atoms_that_moved_over_0.15_angstrom": {"Nb2": [10.37, 6.51, 2.01], "Nb3": [9.44, 0.95, 10.81], "Nb4": [4.39, 5.48, 1.42], "Nb6": [2.79, 8.47, 11.56], "Nb7": [7.2, 11.71, 5.78], "Nb9": [8.11, 6.07, 8.36], "Nb11": [7.38, 12.0, 2.27], "Nb19": [8.81, 5.1, 4.8], "Nb21": [2.72, 11.1, 4.21], "Nb22": [5.37, 8.65, 6.41], "Nb24": [0.49, 8.35, 4.1], "Nb25": [10.87, 11.61, 3.62], "Nb28": [7.15, 7.92, 0.9], "O32": [6.52, 8.93, 2.75], "O33": [4.35, 5.21, 3.21], "O36": [9.0, 4.15, 8.36], "O38": [3.49, 11.23, 2.53], "O41": [9.07, 11.41, 3.35], "O45": [1.13, 11.82, 3.91], "O46": [8.47, 11.72, 0.58], "O49": [1.25, 9.11, 0.84], "O50": [8.87, 3.34, 3.83], "O52": [10.12, 3.85, 5.77], "O53": [1.47, 10.22, 9.95], "O55": [1.89, -0.23, 0.13], "O56": [0.48, 7.4, 5.7], "O57": [7.7, 1.68, 2.18], "O59": [11.09, 9.76, 4.4], "O61": [8.73, 7.32, 2.0], "O63": [2.13, 5.88, 7.95], "O64": [5.61, 7.42, 5.02], "O66": [4.28, 9.86, 5.71], "O67": [11.46, 2.92, 9.27], "O69": [6.59, 11.65, 4.07], "O73": [9.93, 2.06, 0.6], "O75": [10.72, 6.85, 0.24], "O76": [7.15, 5.26, 3.93], "O78": [8.09, 2.3, 10.41], "O80": [10.29, 4.65, 1.98], "O82": [2.96, 4.47, 0.66], "O83": [3.63, 1.7, 0.39], "O84": [8.03, 5.59, 6.44], "O85": [6.21, 6.64, 12.58], "O86": [9.9, 6.34, 4.14], "O87": [5.82, 12.2, 6.86], "O89": [7.35, 9.68, 2.08], "O91": [11.93, 7.33, 2.8], "O94": [3.45, 7.13, 1.22], "O96": [11.38, 12.46, 11.11], "O97": [2.09, 9.18, 4.04], "O98": [11.43, 11.13, 1.96], "O99": [4.16, 5.36, 9.84], "O101": [7.0, 5.27, 9.7], "Bi105": [5.43, 5.39, 5.02]}}, {"charge": "0", "unpaired_electrons": 0, "carriers": "some trapped elsewhere in the film", "lowest_of_the_charges_tried_at_fermi_levels": "above 1.86 eV and below 2.12 eV", "formation_energy_in_r2scan_ev": 7.11, "bonds_of_the_added_Bi": "O at 2.04, O at 2.04, O at 2.12 Å", "new_bonds_between_anions": ["O32–O89 at 1.46 Å"], "trapped_pairs": [{"what": "two holes, in a new bond", "mainly_on": [{"atom": "O32", "from_the_added_atom_angstrom": 5.0, "bonds": "O at 1.46, Nb at 2.06, Nb at 2.26 Å"}, {"atom": "O89", "from_the_added_atom_angstrom": 6.2, "bonds": "O at 1.46, Nb at 2.01, Nb at 2.14 Å"}]}], "other_minima": [{"uncorrected_energy_over_this_in_hse06_ev": 2.31, "unpaired_electrons": 0, "carriers": "on or beside the defect"}], "unpaired_electrons_tried_in_either_method": [0], "starts": {"HSE06": 3, "r²SCAN": 16}, "largest_force_ev_per_angstrom": 0.035, "relaxed_positions_of_atoms_that_moved_over_0.15_angstrom": {"Nb2": [10.31, 6.38, 2.06], "Nb3": [9.52, 1.1, 10.74], "Nb4": [4.34, 5.56, 1.45], "Nb9": [8.12, 6.07, 8.37], "Nb11": [7.37, 11.61, 2.21], "Nb19": [8.77, 5.09, 4.82], "Nb21": [2.66, 11.08, 4.22], "Nb22": [5.39, 8.66, 6.43], "Nb24": [0.51, 8.29, 4.06], "Nb27": [9.0, 2.88, 1.93], "Nb28": [7.17, 8.04, 1.0], "O32": [7.07, 9.4, 2.55], "O33": [4.28, 5.27, 3.24], "O34": [7.8, 3.78, 0.89], "O36": [9.08, 4.2, 8.33], "O38": [3.51, 11.26, 2.57], "O45": [1.05, 11.75, 3.86], "O46": [8.5, 11.91, 0.41], "O52": [10.14, 3.86, 5.75], "O56": [0.5, 7.43, 5.71], "O57": [7.85, 1.37, 2.21], "O61": [8.65, 7.14, 2.01], "O63": [2.14, 5.92, 7.96], "O64": [5.6, 7.45, 5.01], "O66": [4.3, 9.89, 5.73], "O67": [11.51, 2.9, 9.25], "O69": [6.45, 11.7, 4.02], "O73": [9.98, 2.12, 0.59], "O75": [10.68, 6.81, 0.28], "O76": [7.1, 5.26, 3.95], "O78": [8.16, 2.46, 10.3], "O80": [10.16, 4.56, 2.08], "O84": [7.99, 5.56, 6.45], "O85": [6.13, 6.82, 12.74], "O86": [9.86, 6.34, 4.19], "O89": [8.14, 9.84, 1.65], "O90": [5.81, 11.8, 1.4], "O91": [11.92, 7.21, 2.83], "O94": [3.35, 7.17, 1.2], "O97": [2.12, 9.15, 4.01], "O99": [4.15, 5.38, 9.85], "O101": [7.02, 5.29, 9.73], "Bi105": [5.38, 5.42, 5.04]}}, {"charge": "−1", "unpaired_electrons": 1, "carriers": "on or beside the defect", "formation_energy_in_r2scan_ev": 9.44, "correction_included_in_hse06_ev": -0.07, "bonds_of_the_added_Bi": "O at 2.02, O at 2.05, O at 2.07, O at 2.12 Å", "atoms_with_most_spin": [{"atom": "O33", "spin": 0.36, "from_the_added_atom_angstrom": 2.1, "bonds": "Nb at 1.92, Bi at 2.12 Å"}, {"atom": "O64", "spin": 0.29, "from_the_added_atom_angstrom": 2.1, "bonds": "Nb at 1.91, Bi at 2.07 Å"}, {"atom": "Bi105", "spin": 0.22}], "other_minima": [{"uncorrected_energy_over_this_in_hse06_ev": 0.75, "unpaired_electrons": 1, "carriers": "some trapped elsewhere in the film"}], "unpaired_electrons_tried_in_either_method": [1], "starts": {"HSE06": 3, "r²SCAN": 23}, "largest_force_ev_per_angstrom": 0.022, "relaxed_positions_of_atoms_that_moved_over_0.15_angstrom": {"Nb2": [10.28, 6.26, 2.02], "Nb3": [9.45, 0.88, 10.86], "Nb4": [4.58, 5.69, 1.17], "Nb7": [7.22, 11.69, 5.77], "Nb9": [8.13, 6.09, 8.46], "Nb11": [7.36, 11.39, 2.24], "Nb17": [5.27, 10.15, 10.14], "Nb19": [8.79, 5.05, 4.92], "Nb22": [5.37, 8.7, 6.56], "Nb24": [0.49, 8.19, 4.04], "Nb26": [6.92, 3.62, 10.69], "Nb27": [8.93, 2.77, 1.92], "Nb28": [7.07, 7.86, 1.06], "O32": [5.73, 6.95, 2.47], "O33": [4.24, 4.91, 2.89], "O34": [7.84, 3.72, 0.79], "O36": [9.04, 4.12, 8.42], "O39": [8.54, 8.31, 11.33], "O40": [2.02, 8.54, 7.72], "O41": [9.07, 11.21, 3.51], "O46": [8.52, 11.58, 0.57], "O50": [8.89, 3.31, 3.87], "O51": [7.41, 7.78, 8.1], "O52": [10.14, 3.83, 5.8], "O56": [0.38, 7.37, 5.71], "O57": [7.85, 1.34, 2.23], "O61": [8.49, 6.84, 1.9], "O63": [2.1, 5.91, 7.91], "O64": [6.26, 7.67, 5.23], "O66": [4.27, 9.79, 5.65], "O67": [11.5, 2.89, 9.3], "O68": [7.11, 9.81, 6.27], "O69": [6.58, 11.54, 4.1], "O73": [9.94, 1.94, 0.59], "O75": [10.69, 6.87, 0.31], "O76": [7.01, 4.96, 4.33], "O78": [8.1, 2.17, 10.36], "O80": [10.28, 4.48, 1.92], "O81": [9.43, 6.57, 9.51], "O82": [3.01, 4.59, 0.53], "O84": [8.43, 5.81, 6.56], "O85": [6.14, 6.74, 11.72], "O86": [9.76, 6.27, 4.07], "O87": [5.81, 12.22, 6.82], "O89": [7.25, 9.52, 2.1], "O90": [5.77, 11.85, 1.53], "O91": [11.89, 7.09, 2.85], "O92": [4.48, 7.25, 7.36], "O96": [11.44, 12.45, 11.05], "O98": [11.36, 11.2, 1.93], "O99": [4.16, 5.36, 9.73], "O101": [6.96, 5.1, 9.59], "Bi105": [5.33, 6.08, 4.29]}}, {"charge": "−2", "unpaired_electrons": 0, "carriers": "on or beside the defect", "lowest_of_the_charges_tried_at_fermi_levels": "above 2.12 eV and below 3.90 eV", "formation_energy_in_r2scan_ev": 9.72, "correction_included_in_hse06_ev": -0.11, "bonds_of_the_added_Bi": "O at 2.06, O at 2.10, O at 2.15, O at 2.21 Å", "other_minima": [{"uncorrected_energy_over_this_in_hse06_ev": 0.08, "unpaired_electrons": 0}], "unpaired_electrons_tried_in_either_method": [0, 2], "starts": {"HSE06": 4, "r²SCAN": 41}, "largest_force_ev_per_angstrom": 0.036, "relaxed_positions_of_atoms_that_moved_over_0.15_angstrom": {"Nb1": [1.38, 2.21, 8.21], "Nb2": [10.28, 6.3, 2.04], "Nb3": [9.51, 0.79, 10.9], "Nb4": [4.74, 5.54, 1.05], "Nb6": [2.79, 8.43, 11.5], "Nb7": [7.2, 11.78, 5.76], "Nb8": [4.0, 3.41, 10.72], "Nb9": [8.08, 6.22, 8.45], "Nb10": [0.52, 10.83, 0.04], "Nb11": [7.37, 11.41, 2.26], "Nb12": [10.5, 3.68, 7.97], "Nb14": [3.44, 6.81, 8.88], "Nb16": [0.49, 6.86, 7.61], "Nb17": [5.31, 10.09, 10.13], "Nb18": [7.83, 9.89, 8.24], "Nb19": [8.74, 5.05, 4.92], "Nb22": [5.41, 8.75, 6.46], "Nb23": [10.2, 8.36, 10.54], "Nb24": [0.41, 8.23, 4.13], "Nb25": [10.87, 11.6, 3.62], "Nb26": [7.14, 3.62, 10.35], "Nb27": [8.93, 2.83, 1.82], "Nb28": [7.02, 7.84, 1.16], "O30": [9.76, 0.05, 9.13], "O31": [8.75, 11.34, 7.16], "O32": [5.69, 7.04, 2.46], "O33": [4.76, 4.66, 2.61], "O34": [7.97, 3.73, 0.52], "O36": [8.9, 3.99, 8.81], "O37": [3.05, 1.6, 7.28], "O39": [8.59, 8.44, 11.46], "O40": [1.99, 8.49, 7.73], "O41": [9.06, 11.3, 3.52], "O44": [5.63, 2.79, 9.68], "O46": [8.57, 11.53, 0.66], "O49": [1.26, 9.07, 0.84], "O50": [8.92, 3.38, 3.84], "O51": [7.41, 7.87, 7.97], "O52": [10.08, 3.82, 5.89], "O53": [1.53, 10.27, 9.94], "O56": [0.23, 7.38, 5.78], "O60": [0.79, 3.21, 6.9], "O61": [8.5, 6.88, 1.96], "O63": [2.03, 5.89, 7.88], "O64": [6.16, 7.75, 5.17], "O65": [11.13, 5.48, 7.8], "O66": [4.29, 9.9, 5.61], "O67": [11.49, 2.91, 9.32], "O68": [7.11, 9.92, 6.25], "O69": [6.56, 11.65, 4.09], "O70": [2.14, 11.11, 6.32], "O73": [9.99, 1.91, 0.62], "O75": [10.7, 6.92, 0.35], "O76": [6.96, 5.11, 4.45], "O77": [3.51, 10.98, 8.34], "O78": [8.17, 1.97, 10.33], "O80": [10.29, 4.52, 1.9], "O81": [9.33, 6.63, 9.62], "O82": [3.19, 4.49, 0.34], "O83": [3.77, 1.7, 0.28], "O84": [8.51, 5.69, 6.67], "O85": [6.36, 6.66, 11.71], "O86": [9.75, 6.26, 4.11], "O87": [5.78, 12.3, 6.8], "O88": [8.11, 1.39, 5.4], "O89": [7.21, 9.57, 2.18], "O91": [11.87, 7.14, 2.91], "O92": [4.46, 7.32, 7.31], "O94": [3.44, 7.05, 1.07], "O95": [5.55, 3.98, 0.05], "O98": [11.35, 11.18, 1.92], "O99": [4.17, 5.33, 9.51], "O100": [2.55, 2.95, 9.57], "O101": [6.81, 5.23, 9.36], "O102": [2.1, 7.18, 10.29], "O104": [10.2, 1.85, 7.16], "Bi105": [5.16, 6.08, 4.25]}}, {"charge": "−3", "unpaired_electrons": 1, "carriers": "some trapped elsewhere in the film", "lowest_of_the_charges_tried_at_fermi_levels": "above 3.90 eV", "formation_energy_in_r2scan_ev": 12.86, "correction_included_in_hse06_ev": -0.11, "bonds_of_the_added_Bi": "O at 2.05, O at 2.06, O at 2.18, O at 2.58 Å", "atoms_with_most_spin": [{"atom": "Nb7", "spin": 0.69, "from_the_added_atom_angstrom": 5.5, "bonds": "O at 1.81, O at 2.01, O at 2.04, O at 2.12, O at 2.17, O at 2.19 Å"}], "other_minima": [{"uncorrected_energy_over_this_in_hse06_ev": 0.12, "unpaired_electrons": 1}, {"uncorrected_energy_over_this_in_hse06_ev": 0.16, "unpaired_electrons": 1}], "unpaired_electrons_tried_in_either_method": [1], "starts": {"HSE06": 3, "r²SCAN": 33}, "largest_force_ev_per_angstrom": 0.037, "relaxed_positions_of_atoms_that_moved_over_0.15_angstrom": {"Nb1": [2.18, 2.01, 8.29], "Nb2": [10.31, 6.38, 2.02], "Nb4": [4.4, 5.77, 1.28], "Nb5": [10.23, -0.16, 7.41], "Nb7": [7.45, 11.5, 5.34], "Nb8": [3.86, 3.5, 11.15], "Nb9": [8.34, 6.03, 8.23], "Nb12": [10.89, 3.5, 8.04], "Nb13": [4.19, 11.9, 6.74], "Nb14": [3.32, 6.83, 9.04], "Nb15": [1.81, 10.36, 8.16], "Nb16": [0.32, 6.77, 7.53], "Nb19": [9.56, 5.29, 5.55], "Nb24": [0.56, 8.22, 4.07], "Nb27": [9.0, 2.99, 2.06], "Nb28": [7.09, 8.23, 1.11], "O30": [9.5, 0.31, 9.04], "O31": [8.77, 11.0, 6.98], "O32": [6.39, 8.03, 2.85], "O33": [4.74, 5.53, 3.03], "O34": [7.82, 3.89, 0.96], "O36": [9.16, 4.27, 7.73], "O37": [3.71, 1.56, 7.3], "O39": [8.55, 8.27, 11.27], "O40": [1.85, 8.64, 7.75], "O43": [11.7, 10.78, 7.99], "O50": [8.96, 3.54, 4.07], "O51": [7.53, 7.65, 7.79], "O52": [10.77, 3.77, 5.79], "O54": [5.75, 9.22, 8.32], "O57": [7.87, 1.5, 2.37], "O59": [11.17, 9.66, 4.37], "O60": [0.94, 2.87, 7.28], "O61": [8.58, 6.98, 1.92], "O62": [1.49, 0.45, 8.67], "O63": [2.02, 6.04, 7.88], "O64": [5.58, 7.21, 5.25], "O65": [11.61, 5.17, 8.43], "O66": [4.31, 9.85, 5.74], "O67": [10.75, 2.73, 9.63], "O72": [7.0, 10.86, 9.38], "O73": [9.96, 2.18, 0.73], "O75": [10.74, 6.93, 0.28], "O76": [7.82, 5.56, 6.01], "O77": [3.75, 10.86, 8.39], "O80": [10.34, 4.58, 1.96], "O81": [9.4, 6.55, 9.51], "O84": [10.19, 6.52, 6.86], "O85": [6.1, 6.84, 12.22], "O86": [9.85, 6.3, 4.08], "O87": [6.0, 11.95, 6.66], "O89": [7.7, 9.95, 1.72], "O91": [11.94, 7.2, 2.83], "O92": [4.39, 7.27, 7.56], "O94": [3.27, 7.29, 1.18], "O97": [2.18, 9.09, 4.03], "O99": [4.06, 5.45, 9.93], "O100": [2.55, 3.03, 9.83], "O101": [7.11, 5.16, 9.47], "Bi105": [6.66, 6.23, 3.81]}}], "notes_on_the_results": {"warnings": ["A later check found that this learned potential's quench tends to leave Nb₂O₅ too open. We haven't tested how that affects the defects."]}}